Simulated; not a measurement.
{"material": "amorphous Sb₁₂In₁₁Te₇₇", "family": "selector and phase-change alloys", "design": {"base": "Te", "second": "Sb", "second_percent": 12, "third": "In", "third_percent": 11, "fourth": null, "fourth_percent": 0}, "nominal_atomic_percent": {"In": 11.0, "Sb": 12.0, "Te": 77.0}, "method": "A learned potential (a NEP) made 4 melts of about 100 atoms at 1400 K. The DFT code then cooled them on r²SCAN+rVV10's own forces, from 1200 to 300 K at 14 K/ps under 0.3 GPa, at Γ, with large-core PAW datasets, a cutoff of 300 eV, a smearing of 0.15 eV, steps of 12 fs and a loose convergence of the electrons. It then relaxed the atoms and the volume at 0 K, with its usual datasets. The load was chosen to bring six trial glasses near their measured densities when a learned potential cooled them. So fast a quench leaves more disorder than a real glass has, and the composition may really crystallise or unmix. The DFT code calculated the cells in r²SCAN+rVV10 at Γ, without spin. A cell counts as relaxed if no force is over 0.15 eV/Å. A learned potential proposes how the ions follow a strain or a field, and directions in which it slides are pinned. That can leave one cell's modulus a fifth too high. The moduli are Voigt's averages, an upper bound. Neighbours are counted within 0.4 Å of the sum of their covalent radii but not across four-membered rings, and their means are over the atoms. The mean bond length averages each kind of bond's median. The formation energy is from the elements' crystals, in the same build and at the same cutoff but on their own k-meshes, with no correction. The electrons' responses are plain r²SCAN's. ε∞ and the Born charges are by perturbation theory, on a shifted 2×2×2 mesh. The spectrum is the DFT code's, of independent electrons on a 2×2×2 mesh, with the empty bands raised by HSE06's shift. Tauc's line is fitted where α is 100,000 to 400,000 per cm. The index is at 1550 nm, from that spectrum alone. The index leaves out the defects' absorption, below the Tauc gap or under 0.25 eV in r²SCAN. From that cut up to the foot of the range of Tauc's fit, or to 0.2 eV above the cut if that is higher, ε₂ is capped by a curve of Tauc's form, (1 − cut/E)², which is scaled to meet the spectrum there, so that ε₂ falls to zero with no step. That shape is a choice. The index's standard error holds the cut and the cap still. A nearly gapless cell's index can be a fifth from the others'. The gap between a cell's HSE06 levels is left out where its gap at Γ in r²SCAN+rVV10 is under 0.25 eV, as such a cell may have a lower state with spin. In plain r²SCAN the mean gap of the cells whose HSE06 gaps are given is 0.62 eV at Γ, but 0.53 eV on the spectrum's mesh, so a gap at Γ can overstate a cell's band gap.", "check_against_measurements": "None of these values has been checked against measurements.", "density_g_per_cm3": {"mean": 5.676, "standard_error": 0.027, "cells": 4}, "youngs_modulus_gpa": null, "refractive_index": {"mean": 4.164, "standard_error": 0.061, "cells": 4}, "static_dielectric_constant": {"mean": 29.88, "standard_error": 0.591, "cells": 3}, "tauc_gap_ev": {"mean": 0.849, "standard_error": 0.024, "cells": 4}, "mean_coordination": {"mean": 2.647, "standard_error": 0.031, "cells": 4}, "mean_bond_length_angstrom": {"mean": 2.846, "standard_error": 0.006, "cells": 4}, "formation_energy_ev_per_atom": {"mean": -0.04, "standard_error": 0.001, "cells": 4}, "reuss_lower_bound_on_youngs_modulus_gpa": null, "neighbours": {"In": {"Sb": {"number": 0.023, "median_distance_angstrom": 2.87}, "Te": {"number": 4.068, "median_distance_angstrom": 2.836}}, "Sb": {"In": {"number": 0.021, "median_distance_angstrom": 2.87}, "Sb": {"number": 0.042, "median_distance_angstrom": 2.91}, "Te": {"number": 3.104, "median_distance_angstrom": 2.866}}, "Te": {"In": {"number": 0.583, "median_distance_angstrom": 2.836}, "Sb": {"number": 0.485, "median_distance_angstrom": 2.866}, "Te": {"number": 1.29, "median_distance_angstrom": 2.841}}}, "spectrum": {"note": "Near and below the gap it includes the defect states that so fast a quench leaves. There one cell's transition can dominate, and so coarse a mesh can exaggerate it.", "photon_energy_ev": [0.3, 0.8, 1.3, 1.8, 2.3, 2.8, 3.3, 3.8], "epsilon_2": [0.0, 1.085, 6.679, 14.806, 18.439, 18.251, 15.189, 11.826]}, "each_cells_hse06_gap_between_levels_at_gamma_ev": [null, 1.032, 0.766, 0.914], "hse06_shift_of_the_spectrum_ev": 0.309, "each_cells_refractive_index": [4.282, 3.992, 4.206, 4.171], "notes_on_the_results": {"why_null": "Values of youngs_modulus_gpa and reuss_lower_bound_on_youngs_modulus_gpa that aren't known to be sound are left out.", "remarks": ["Cell 1 gave no response to a field. Its gap in r²SCAN is under 0.25 eV, at Γ or on a 2×2×2 mesh, which is too narrow for a response to a field.", "HSE06's highest filled and lowest empty levels at Γ may be a defect's.", "HSE06's shift is how much further apart it puts the six levels on each side of the gap, on average, than r²SCAN does.", "Tauc's line is fitted to the cells' mean r²SCAN spectrum of independent electrons, raised by HSE06's shift, where α is 100,000 to 400,000 cm⁻¹.", "The cells that have a spectrum have a mean density of 5.676 g/cm³.", "The index depends on the place and the shape of its cut. With a linear ramp from 0.2 eV below the cut to 0.2 eV above it, in place of the cap, it would be 4.204."]}, "run_times": ["melt and quench on a learned NEP in LAMMPS, and an anneal on PET-MAD-S 1.6, of which only 4 hot melts are used here, 6 runs (97 to 103 atoms): 614 to 855 s each on 4 vCPUs (Intel Xeon).", "r²SCAN+rVV10 dynamics in the DFT code, for one of a quench's four stages, 16 runs (97 to 103 atoms): 176 to 284 s each on one H100.", "r²SCAN+rVV10 relaxation, 4 runs (97 to 103 atoms): 105 to 175 s each on 8 vCPUs (AMD EPYC).", "r²SCAN optical spectrum and HSE06 levels in the DFT code, 4 runs (97 to 103 atoms): 242 to 465 s each on 16 vCPUs (Intel Xeon).", "r²SCAN+rVV10 elastic constants in the DFT code, with the ions' moves proposed by the learned potential PET-MAD-S 1.6, 4 runs (97 to 103 atoms): 174 to 476 s each on 16 vCPUs (AMD EPYC, Intel Xeon).", "r²SCAN response to a field in the DFT code, 3 runs (97 to 103 atoms): 26 to 30 s each on one H100.", "r²SCAN+rVV10 force constants in the DFT code, along moves proposed by the learned potential PET-MAD-S 1.6, 3 runs (97 to 103 atoms): 115 to 298 s each on 16 vCPUs (AMD EPYC, Intel Xeon)."]}